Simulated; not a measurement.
{"formula": "Ca3Ga4Ge4", "space_group": "Immm", "property": "relaxed structure and formation energy", "method": {"name": "r²SCAN", "program": "dft", "known_error": "On alloys and other crystals with few anions or none in our tests, it missed measured formation enthalpies by 0.05 eV per atom and volumes by 1.5% on average. Its competing phases and elements may have used any of our builds. Put on one zero, their energies agreed within 0.13 meV per atom in nine of ten, but about one magnetic run in fifty ended in another state."}, "notes": ["A learned potential took the relaxation's first steps, and DFT finished it. No distortion of lower symmetry was looked for, except any that an order of spins or orbitals brings, so the crystal may be unstable against one.", "The hull is built from a list of measured and predicted phases of these elements, in the same method. Most of those were relaxed by a learned potential and then loosely by DFT, which in a few left the potential's cell as it was.", "The states at the Fermi level are averaged over about 0.1 eV.", "A label such as Ca1 counts that element's sites, in the structure's order.", "The formation energy is relative to fcc Ca, α-Ga and diamond Ge.", "Our list of phases has no other structure of this formula, so none was compared."], "structure": {"cell": {"a": 4.682, "b": 6.947, "c": 14.455}, "sites": [["Ca", "2a", 0, 0, 0], ["Ca", "4j", 0.5, 0, 0.3767], ["Ga", "8l", 0, 0.3034, 0.3287], ["Ge", "4h", 0, 0.1867, 0.5], ["Ge", "4i", 0, 0, 0.2138]], "relaxed_in": "r²SCAN", "before_relaxation": {"source": "a calculated one from the Alexandria database", "space_group": "Immm", "cell": {"a": 4.434, "b": 7.416, "c": 14.79}, "sites": [["Ca", "2a", 0, 0, 0], ["Ca", "4j", 0.5, 0, 0.3781], ["Ga", "8l", 0, 0.2971, 0.3292], ["Ge", "4h", 0, 0.1818, 0.5], ["Ge", "4i", 0, 0, 0.2155]]}}, "values": {"formation_energy_eV_per_atom": -0.39, "energy_above_hull_meV_per_atom": 134, "cohesive_energy_eV_per_atom": 3.4, "band_gap_eV": 0.0, "states_at_fermi_level_per_eV_per_atom": 0.29, "unenhanced_sommerfeld_coefficient_mJ_per_K2_per_mol_of_atoms": 0.68, "density_g_per_cm3": 4.87, "volume_Å3_per_atom": 21.37, "magnetic_order": "none", "dimensions_of_bonding": 3, "is_polar": false, "nearest_neighbours_Å": {"Ge–Ge": 2.59, "Ga–Ge": 2.6, "Ca–Ge": 3.09}, "neighbours": {"Ca1": "6 Ge (2 at 3.09 and 4 at 3.20 Å), 8 Ga at 3.67 Å and 4 Ca at 3.90 Å", "Ca2": "8 Ge (4 at 3.22, 2 at 3.32 and 2 at 3.71 Å), 6 Ga (4 at 3.23 and 2 at 3.27 Å) and 3 Ca (1 at 3.56 and 2 at 3.90 Å)", "Ga": "4 Ge (1 at 2.60, 1 at 2.68 and 2 at 2.78 Å), 1 Ga at 2.73 Å and 3 Ca (2 at 3.23 and 1 at 3.27 Å)", "Ge1": "1 Ge at 2.59 Å, 2 Ga at 2.60 Å and 6 Ca (2 at 3.20 and 4 at 3.22 Å)", "Ge2": "6 Ga (2 at 2.68 and 4 at 2.78 Å) and 5 Ca (1 at 3.09, 2 at 3.32 and 2 at 3.71 Å)"}, "lowest_mixture_of_other_formulas": [{"formula": "CaGaGe", "space_group": "P6_3/mmc", "share_of_atoms": 0.623, "formation_energy_eV_per_atom": -0.619, "structure_is_from": "the Materials Project"}, {"formula": "CaGa2Ge3", "space_group": "Cmc2_1", "share_of_atoms": 0.312, "formation_energy_eV_per_atom": -0.354, "structure_is_by_analogy": true}, {"formula": "CaGa4", "space_group": "I4/mmm", "share_of_atoms": 0.065, "formation_energy_eV_per_atom": -0.422, "structure_is_from": "the Materials Project"}], "energy_above_that_mixture_meV_per_atom": 134}, "notes_on_the_results": {"notes": ["No moments survive from a start with parallel spins.", "Its electrons could fill whole bands, but these overlap the next by at least 1.64 eV."]}, "run_times": {"relaxation_and_ground_state": ["The learned potential PET-MAD, first guess at the structure, which DFT may not use (11 atoms): 8 s on 4 vCPUs (AMD EPYC).", "r²SCAN single point, 3 runs (11 atoms): from 7 s (135 k-points, light settings) to 13 s (48 k-points, spin-polarised) on 4 vCPUs (AMD EPYC), summing to 32 s.", "r²SCAN single point (11 atoms, 432 k-points): 20 s on 16 vCPUs (Intel Xeon).", "r²SCAN relaxation, 3 runs (11 atoms): from 10 s (160 k-points, 2 steps) to 42 s (432 k-points, 9 steps) on 16 vCPUs (Intel Xeon), summing to 68 s.", "r²SCAN single point with band energies (11 atoms, 192 k-points, bands at 175 k-points): 19 s on 16 vCPUs (Intel Xeon).", "Together these used 31 vCPU-minutes."]}}